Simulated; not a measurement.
{"formula": "FrEuCl3", "space_group": "I4/mcm", "property": "relaxed structure and formation energy", "method": {"name": "r²SCAN+rVV10", "program": "dft", "known_error": "On compounds with a large volume per atom in our tests, it missed measured formation enthalpies by 0.06 eV per atom and volumes by 1.7% on average."}, "notes": ["DFT took every step of the relaxation. No distortion of lower symmetry was looked for, except any that an order of spins or orbitals brings, so the crystal may be unstable against one.", "The values with spin–orbit coupling rest on a further run, with no atom moved and the spins started along c. All the others leave it out.", "The hull is built from a list of measured and predicted phases of these elements, in the same method. Most of those were relaxed by a learned potential and then loosely by DFT, which in a few left the potential's cell as it was.", "A label such as Cl1 counts that element's sites, in the structure's order.", "Nearly all the compounds of Fr from which the hull is built are copies of like elements' compounds, so a missing competing phase is likelier than usual.", "r²SCAN can make the volume of a compound of divalent Eu 5% too small.", "Francium has no stable isotope, so this crystal is radioactive.", "With spin–orbit coupling a gap in r²SCAN+rVV10 is usually too narrow, so it needn't be nearer the real one than the gap without.", "r²SCAN+rVV10 can choose the wrong magnetic order, or give one to a crystal that really has none."], "values": {"formation_energy_eV_per_atom": -2.614, "energy_above_hull_meV_per_atom": 0, "band_gap_eV": 0.97, "gap_is_direct": true, "least_direct_gap_eV": 0.97, "density_g_per_cm3": 4.61, "volume_Å3_per_atom": 34.64, "magnetic_order": "ferromagnetic", "kind_of_order_is_decided_in_this_method": true, "net_moment_μB_per_formula_unit": 7.0, "formation_energy_with_spin_orbit_eV_per_atom": -2.61, "band_gap_with_spin_orbit_eV": 0.68, "dimensions_of_bonding": 3, "is_polar": false, "nearest_neighbours_Å": {"Eu–Cl": 2.81, "Fr–Cl": 3.62}, "neighbours": {"Fr": "12 Cl (4 at 3.62, 4 at 3.91 and 4 at 4.32 Å) [distorted FrCl₁₂ cuboctahedron]", "Eu": "6 Cl (4 at 2.81 and 2 at 2.83 Å) [EuCl₆ octahedron]", "Cl1": "2 Eu at 2.83 Å (180° apart) and 4 Fr at 3.91 Å", "Cl2": "2 Eu at 2.81 Å (159° apart) and 4 Fr (2 at 3.62 and 2 at 4.32 Å)"}, "lowest_mixture_of_other_formulas": [{"formula": "EuCl2", "space_group": "Pnma", "share_of_atoms": 0.6, "formation_energy_eV_per_atom": -2.838, "structure_is_from": "the Materials Project"}, {"formula": "FrCl", "space_group": "Pm-3m", "share_of_atoms": 0.4, "formation_energy_eV_per_atom": -2.266, "structure_is_by_analogy": true}], "energy_above_that_mixture_meV_per_atom": -5}, "structure": {"cell": {"a": 7.825, "c": 11.315}, "sites": [["Fr", "4b", 0, 0.5, 0.25], ["Eu", "4c", 0, 0, 0], ["Cl", "4a", 0, 0, 0.25], ["Cl", "8h", 0.2046, 0.7046, 0]], "relaxed_in": "r²SCAN+rVV10", "before_relaxation": {"source": "a guess, made by putting other elements into another crystal's structure, with its cell estimated from like compounds, by learned potentials and a fit to DFT's volumes", "space_group": "I4/mcm", "cell": {"a": 7.98, "c": 11.49}, "sites": [["Fr", "4b", 0, 0.5, 0.25], ["Eu", "4c", 0, 0, 0], ["Cl", "4a", 0, 0, 0.25], ["Cl", "8h", 0.2079, 0.7079, 0]]}}, "notes_on_the_results": {"notes": ["Through its 6 Cl, Eu shares corners with 6 Eu (Eu–Cl–Eu 159 to 180°). That count leaves out Fr.", "The formation energy is relative to bcc Fr (a calculated form, as the solid has never been made), distorted bcc Eu (antiferromagnetic in r²SCAN+rVV10) and Cl₂ molecules.", "Another structure of this formula, one built by analogy with a form of CsEuCl₃, in space group Pnma, is level with the crystal, and has nearly the same volume.", "The relaxed crystal is itself among the listed phases, one built by analogy with a form of CsCaCl₃.", "The band gap is direct, at Γ. Both edges of the gap belong to the majority spin. r²SCAN puts europium's filled 4f states too high, so the real gap may be much wider than r²SCAN's."]}, "run_times": {"relaxation_and_ground_state": ["r²SCAN+rVV10 single point, 6 runs (10 atoms, spin-polarised): from 64 s (3×3×3 k-mesh) to 3.0 min (128 k-points) on 4 vCPUs (Intel Xeon), summing to 10 min.", "r²SCAN+rVV10 single point, 7 runs (20 atoms, spin-polarised): from 34 s (32 k-points, light settings) to 2.8 min (64 k-points) on 16 vCPUs (Intel Xeon), summing to 8.4 min.", "r²SCAN+rVV10 relaxation (10 atoms, 75 k-points, spin-polarised, 9 steps): 2.5 min on 16 vCPUs (Intel Xeon).", "r²SCAN+rVV10 single point with band energies, 2 runs (10 atoms, 128 k-points, spin-polarised): 43 s (bands at 3 k-points) and 54 s (bands at 59 k-points) on 16 vCPUs (Intel Xeon).", "r²SCAN+rVV10 single point with band energies (10 atoms, 75 k-points, bands at 9 k-points, spin-polarised): 2.2 min on 4 vCPUs (Intel Xeon).", "r²SCAN+rVV10+SOC single point with band energies, 2 runs (10 atoms, 75 k-points): 3.2 min (bands at 9 k-points) and 3.9 min (with a search for the band edges over many further k-points) on 16 vCPUs (Intel Xeon).", "Together these used 6.1 vCPU-hours."]}}